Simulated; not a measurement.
{"formula": "Cu2Fe3Sn(PO4)6", "space_group": "P1", "property": "magnetic ground state among collinear orders", "method": {"name": "r²SCAN+U (U = 3 eV on Cu and 2.5 eV on Fe)", "program": "dft", "known_error": "On oxides and halides with a U in our tests, it told rightly whether a magnet has a net moment or is an antiferromagnet in 158 of 184, missed measured ordered moments by 0.3 μB on average, and gave an order to 10 of 11 that really have none. Its competing phases and elements may have used any of our builds. Put on one zero, their energies agreed within 0.13 meV per atom in nine of ten, but about one magnetic run in fifty ended in another state."}, "notes": ["The moments are spins alone, and a site's is that within a sphere whose radius is about 0.4 of its atom's shortest bond.", "A label such as Cu2 counts that element's sites, in the structure's order.", "The values with spin–orbit coupling rest on a further run, with no atom moved and the spins started along c. All the others leave it out.", "In our tests on ten oxides and oxychlorides of divalent Cu, the gap in r²SCAN with a U missed measured ones by 0.4 eV on average, and was from 1.0 too narrow to 0.4 too wide.", "Where Cu is beyond divalent, the gap and the moments can be false: r²SCAN with a U gave both to LaCuO₃, whose films are paramagnetic metals (Wang et al., arXiv:2504.07369, 2025).", "With a U, an order of the d orbitals can distort a crystal far more than it really does."], "caution": "Some of these results are doubtful; see the notes after them.", "values": {"magnetic_order": "ferrimagnetic", "kind_of_order_is_decided_in_this_method": true, "net_moment_μB_per_formula_unit": 2.0, "magnetisation_T": 0.053, "site_moments_μB": {"Cu2": -0.77, "Cu1": -0.77, "Fe2": 3.99, "Fe3": 3.97, "Fe1": -3.97, "O13": 0.09, "O20": 0.09, "O11": -0.24, "O1": 0.06, "O21": -0.04, "O2": -0.03, "O15": 0.08, "O6": 0.05, "O9": 0.09, "O14": -0.41, "O12": -0.11, "O4": -0.09, "O8": 0.03, "O7": -0.08, "O24": -0.08, "O3": -0.07}, "with_spin_orbit": {"sizes_of_spin_moments_μB": {"Cu": 0.77, "Fe": 3.97, "O": {"from": 0.0, "to": 0.41}}, "net_spin_moment_μB_per_formula_unit": 2.0}, "without_it_on_the_same_k_points": {"sizes_of_spin_moments_μB": {"Cu": 0.77, "Fe": 3.98, "O": {"from": 0.0, "to": 0.41}}, "net_spin_moment_μB_per_formula_unit": 2.0}, "list_of_orders": [{"order": "the ground state's order (spins opposed in all of the Cu2–Fe2 pairs at 2.90 Å, none of the Cu1–Fe1 pairs at 2.95 Å, all of the Cu1–Fe3 pairs at 2.96 Å and none of the Fe2–Fe3 pairs at 4.36 Å)", "energy_meV_per_magnetic_atom": -21}, {"order": "spins opposed in all of the Cu2–Fe2 pairs at 2.90 Å, all of the Cu1–Fe1 pairs at 2.95 Å, none of the Cu1–Fe3 pairs at 2.96 Å and none of the Fe2–Fe3 pairs at 4.36 Å", "energy_meV_per_magnetic_atom": -19.6}, {"order": "spins opposed in none of the Cu2–Fe2 pairs at 2.90 Å, none of the Cu1–Fe1 pairs at 2.95 Å, none of the Cu1–Fe3 pairs at 2.96 Å and all of the Fe2–Fe3 pairs at 4.36 Å", "energy_meV_per_magnetic_atom": -17.1}, {"order": "Cu opposed to Fe (spins opposed in all of the Cu2–Fe2 pairs at 2.90 Å, all of the Cu1–Fe1 pairs at 2.95 Å, all of the Cu1–Fe3 pairs at 2.96 Å and none of the Fe2–Fe3 pairs at 4.36 Å)", "energy_meV_per_magnetic_atom": -15.0}, {"order": "parallel spins", "energy_meV_per_magnetic_atom": 0}]}, "structure": {"cell": {"a": 8.238, "b": 8.523, "c": 8.542, "alpha": 92.78, "beta": 118.43, "gamma": 118.05}, "sites": [["Cu", "1a", 0, 0, 0], ["Cu", "1a", 0.0218, 0.5159, 0.5075], ["Fe", "1a", 0.2805, 0.1403, 0.8517], ["Fe", "1a", 0.2982, 0.6577, 0.3624], ["Fe", "1a", 0.7188, 0.8591, 0.1483], ["Sn", "1a", 0.7092, 0.345, 0.6313], ["P", "1a", 0.1985, 0.2581, 0.4635], ["P", "1a", 0.2101, 0.4538, 0.9524], ["P", "1a", 0.4642, 0.0221, 0.2372], ["P", "1a", 0.5321, 0.972, 0.761], ["P", "1a", 0.8015, 0.7471, 0.535], ["P", "1a", 0.8042, 0.5541, 0.0541], ["O", "1a", 0.0091, 0.1055, 0.2664], ["O", "1a", 0.0435, 0.4525, 0.7583], ["O", "1a", 0.1526, 0.2522, 0.9338], ["O", "1a", 0.1878, 0.1988, 0.6241], ["O", "1a", 0.1895, 0.4365, 0.4681], ["O", "1a", 0.2086, 0.5308, 0.1132], ["O", "1a", 0.2964, 0.0587, 0.0867], ["O", "1a", 0.3275, 0.7842, 0.5982], ["O", "1a", 0.3487, 0.8902, 0.3156], ["O", "1a", 0.4134, 0.3067, 0.4831], ["O", "1a", 0.4393, 0.5857, 0.9801], ["O", "1a", 0.4587, 0.0612, 0.8485], ["O", "1a", 0.5412, 0.9394, 0.1489], ["O", "1a", 0.5753, 0.4175, 0.0277], ["O", "1a", 0.5794, 0.686, 0.5013], ["O", "1a", 0.662, 0.1108, 0.6932], ["O", "1a", 0.6726, 0.2165, 0.3964], ["O", "1a", 0.7001, 0.9353, 0.9112], ["O", "1a", 0.7965, 0.4845, 0.8823], ["O", "1a", 0.8265, 0.808, 0.3807], ["O", "1a", 0.8275, 0.5736, 0.5385], ["O", "1a", 0.8607, 0.7555, 0.0762], ["O", "1a", 0.9656, 0.5445, 0.2369], ["O", "1a", 0.9849, 0.8995, 0.7333]], "relaxed_in": "r²SCAN+U (U = 3 eV on Cu and 2.5 eV on Fe)", "starting_structure": "a calculated one from the Alexandria database"}, "ground_state": {"method": "r²SCAN+U", "program": "dft", "energy_above_hull_meV_per_atom": 58}, "notes_on_the_results": {"notes": ["By their coarse meshes of k-points, the list's energies can be several meV off.", "The crystal's relaxation moved far from the starting structure.", "The crystal's relaxation began in space group R3 with 36 atoms in the primitive cell, and didn't keep that symmetry.", "Spins are opposed in all of the Cu2–Fe2 pairs at 2.90 Å and in none of the Cu1–Fe1 pairs at 2.95 Å.", "This is the lowest state found from 57 collinear starts. The list's distances and energies, per Cu or Fe atom, are from rougher runs with fewer k-points, on one structure close to the final one. With the two compared states relaxed and with the full k-points, this state lies 17.8 meV per Cu or Fe atom below parallel spins. The list leaves out further states, from −16.8 up.", "The electrons with a U may settle in several states, and this is the lowest that a search found in this cell. The orbitals with a U have less symmetry than the starting structure, and the atoms were free to follow. A run that starts from free atoms' orbitals, with high parallel spins, ends instead in a metal. That lies 17 meV per atom above the lowest state that a search of the orbitals finds, with both on a starting guess that a learned potential had relaxed and DFT hadn't."]}}